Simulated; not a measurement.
{"formula": "Rh2AsO6", "space_group": "P4_2/mnm", "property": "relaxed structure and formation energy", "method": {"name": "r²SCAN", "program": "dft", "known_error": "On oxides and halides in our tests, it missed measured formation enthalpies by 0.07 eV per atom and volumes by 1% on average. Its competing phases and elements may have used any of our builds. Put on one zero, their energies agreed within 0.13 meV per atom in nine of ten, but about one magnetic run in fifty ended in another state."}, "notes": ["A learned potential took the relaxation's first steps, and DFT finished it. No distortion of lower symmetry was looked for, except any that an order of spins or orbitals brings, so the crystal may be unstable against one.", "The hull is built from a list of measured and predicted phases of these elements, in the same method. Most of those were relaxed by a learned potential and then loosely by DFT, which in a few left the potential's cell as it was.", "In our tests the cohesive energies of 22 transition metals missed by 0.4 eV per atom on average, and a compound carries its elements' errors in proportion.", "A label such as O1 counts that element's sites, in the structure's order.", "The formation energy is relative to fcc Rh, black As (not its usual form) and O₂ molecules.", "Without a U, r²SCAN can turn an insulating oxide or halide with moments into a metal.", "r²SCAN can give a metal moments that are too large, or that the real one lacks, and can choose the wrong order."], "caution": "Some of these results are doubtful; see the notes after them.", "structure": {"cell": {"a": 4.465, "c": 9.041}, "sites": [["Rh", "4e", 0, 0, 0.3328], ["As", "2a", 0, 0, 0], ["O", "4f", 0.2932, 0.2932, 0], ["O", "8j", 0.3115, 0.3115, 0.3416]], "relaxed_in": "r²SCAN", "before_relaxation": {"source": "a calculated one from the Alexandria database", "space_group": "P4_2/mnm", "cell": {"a": 4.535, "c": 9.197}, "sites": [["Rh", "4e", 0, 0, 0.3326], ["As", "2a", 0, 0, 0], ["O", "4f", 0.2959, 0.2959, 0], ["O", "8j", 0.3114, 0.3114, 0.3405]]}}, "values": {"formation_energy_eV_per_atom": -1.062, "energy_above_hull_meV_per_atom": 0, "cohesive_energy_eV_per_atom": 4.48, "band_gap_eV": 0.0, "states_at_fermi_level_per_eV_per_atom": 0.21, "unenhanced_sommerfeld_coefficient_mJ_per_K2_per_mol_of_atoms": 0.49, "density_g_per_cm3": 6.94, "volume_Å3_per_atom": 10.01, "magnetic_order": "ferromagnetic", "kind_of_order_is_decided_in_this_method": true, "net_moment_μB_per_formula_unit": 0.98, "dimensions_of_bonding": 3, "is_polar": false, "nearest_neighbours_Å": {"As–O": 1.85, "Rh–O": 1.97}, "neighbours": {"Rh": "6 O (2 at 1.97, 2 at 1.98 and 2 at 2.00 Å) [RhO₆ octahedron, angles 74 to 102°]", "As": "6 O (2 at 1.85 and 4 at 1.86 Å) [AsO₆ octahedron, angles 79 to 101°]", "O1": "1 As at 1.85 Å and 2 Rh at 2.00 Å", "O2": "1 As at 1.86 Å and 2 Rh at 1.97 and 1.98 Å"}, "shortest_distances_of_other_pairs_Å": {"Rh–Rh": 3.02}, "lowest_mixture_of_other_formulas": [{"formula": "RhAsO4", "space_group": "Fdd2", "share_of_atoms": 0.667, "formation_energy_eV_per_atom": -1.116, "structure_is_from": "our own calculations"}, {"formula": "RhO2", "space_group": "P4_2/mnm", "share_of_atoms": 0.333, "formation_energy_eV_per_atom": -0.956, "structure_is_from": "the Materials Project"}], "energy_above_that_mixture_meV_per_atom": 0}, "notes_on_the_results": {"notes": ["The states at the Fermi level are averaged over about 0.1 eV. Its bands overlap so little that this average may be what gives it most of them, so they and the Sommerfeld coefficient are only rough.", "Through its 6 O, Rh shares edges with 1 Rh and 1 As, and corners with 4 Rh (Rh–O–Rh 125°) and 4 As. Through its 6 O, As shares edges with 2 Rh, and corners with 8 Rh.", "Another structure of this formula, one from Alexandria in space group Pnnm, lies 13 meV per atom above the crystal.", "The relaxed crystal is itself among the listed phases, one from Alexandria.", "It has no gap, as the valence and conduction bands overlap, by at least 0.14 eV."]}, "run_times": {"relaxation_and_ground_state": ["The learned potential PET-MAD, first guess at the structure, which DFT may not use (18 atoms): 10 s on 4 vCPUs (AMD EPYC).", "r²SCAN single point, 6 runs (18 atoms): from 9 s (75 k-points, spin-polarised) to 47 s (144 k-points, spin-polarised, light settings) on 4 vCPUs (Intel Xeon), summing to 2.3 min.", "r²SCAN single point, 10 runs (spin-polarised): from 10 s to 50 s (both of those: 36 atoms, 72 k-points, light settings) on 16 vCPUs, summing to 3.0 min.", "r²SCAN relaxation, 4 runs (spin-polarised): from 10 s (18 atoms, 196 k-points, 5 steps) to 34 s (36 atoms, 100 k-points, 4 steps) on 16 vCPUs (AMD EPYC), summing to 88 s.", "r²SCAN single point with band energies, 6 runs (18 atoms, 486 k-points, spin-polarised): from 10 s (bands at 10 k-points) to 30 s (bands at 370 k-points) on 16 vCPUs (AMD EPYC), summing to 99 s.", "Together these used 1.8 vCPU-hours."]}}